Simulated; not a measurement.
{"formula": "Cd3BeTe4", "space_group": "I-42m", "property": "phonon spectrum", "method": {"name": "harmonic phonons by finite displacements in r²SCAN+rVV10", "program": "The DFT code for the forces and phonopy 4.13 for the interpolation, with our own scripts for the force constants and sums", "known_error": "In our tests of r²SCAN on insulators without moments, the highest optical frequency at Γ, without any longitudinal shift, was typically 1.3% from the measured one (91 crystals) and the entropy at 298 K 1.2% (62), with nine in ten within about 6 and 4%, but one soft polar mode was 30% too low."}, "notes": ["The force constants are from frozen waves at 4 distinct wavevectors, on a superlattice that is at least 12 Å across.", "The LO–TO splitting is from Born charges and ε∞ found by perturbation theory with r²SCAN.", "The optical frequencies at Γ are without the shift of the longitudinal modes.", "The sums over the modes are given whether or not the crystal survives to each temperature, and leave out anharmonicity and thermal expansion.", "An instability between the calculated wavevectors could be missed, as could a weak one to a uniform strain.", "The Debye temperature is that of a Debye spectrum with the same mean frequency, and can lie far from the usual one, which rests on the sound waves.", "The dispersion's lines are in the reciprocal axes of the conventional cell, and run from Γ up to the wave that doubles the primitive cell. A point with * is interpolated, which is least sure for the lowest branches, and can make a real mode imaginary. At ζ = 0 the longitudinal modes have their shift for that direction.", "Wavevectors q are in the reciprocal axes of the conventional cell.", "The values leave out spin–orbit coupling.", "The remaining notes are on the crystal's structure and ground state.", "The gap in r²SCAN+rVV10 is typically 20 to 30% too narrow, by our tests.", "With spin–orbit coupling a gap in r²SCAN+rVV10 is usually too narrow, so it needn't be nearer the real one than the gap without."], "values": {"has_imaginary_modes": false, "highest_frequency_cm-1": 429, "optical_frequencies_at_gamma_cm-1": [40, 40, 50, 63, 67, 67, 126, 126, 134, 134, 139, 141, 145, 148, 148, 151, 151, 168, 404, 404, 419], "highest_longitudinal_frequency_at_gamma_cm-1": 429, "frequencies_at_zone_boundary_cm-1": {"q = (1/2, 1/2, 0)": [31, 31, 35, 36, 39, 46, 60, 63, 98, 109, 123, 129, 141, 142, 144, 145, 146, 150, 155, 156, 166, 407, 420, 426], "q = (0, 0, 1)": [33, 33, 36, 37, 37, 52, 57, 57, 79, 97, 134, 139, 140, 140, 140, 146, 146, 151, 151, 158, 169, 413, 413, 428], "q = (1/2, 0, 1/2)": [37, 38, 43, 43, 48, 59, 65, 67, 86, 98, 115, 121, 130, 142, 144, 151, 153, 154, 159, 161, 163, 407, 412, 416]}, "dispersion_cm-1": {"(ζ, 0, 0)": {"ζ = 0": [0, 0, 0, 40, 40, 50, 63, 67, 68, 125, 126, 134, 139, 141, 141, 145, 148, 149, 151, 161, 168, 404, 416, 419], "ζ = 1/4*": [23, 27, 41, 42, 44, 48, 60, 67, 69, 116, 122, 130, 133, 141, 143, 149, 151, 152, 152, 162, 166, 408, 413, 416], "ζ = 1/2*": [35, 41, 41, 42, 49, 60, 64, 67, 81, 102, 114, 124, 127, 141, 146, 152, 153, 155, 156, 161, 163, 408, 412, 415], "ζ = 3/4*": [36, 39, 40, 42, 44, 54, 57, 61, 83, 103, 117, 130, 131, 143, 149, 149, 151, 152, 156, 158, 164, 413, 414, 419], "ζ = 1": [33, 33, 36, 37, 37, 52, 57, 57, 79, 97, 134, 139, 140, 140, 140, 146, 146, 151, 151, 158, 169, 413, 413, 428]}, "(ζ, ζ, 0)": {"ζ = 0": [0, 0, 0, 40, 40, 50, 63, 67, 68, 125, 126, 134, 139, 141, 141, 145, 148, 149, 151, 161, 168, 404, 416, 419], "ζ = 1/8*": [15, 20, 31, 40, 44, 49, 61, 64, 71, 119, 124, 135, 137, 137, 143, 147, 148, 150, 153, 162, 167, 407, 415, 416], "ζ = 1/4*": [26, 37, 38, 44, 46, 54, 56, 63, 74, 111, 124, 127, 136, 141, 142, 147, 149, 151, 156, 163, 164, 412, 412, 415], "ζ = 3/8*": [33, 34, 38, 39, 44, 49, 57, 63, 87, 113, 121, 127, 136, 143, 144, 147, 149, 151, 155, 158, 165, 409, 418, 421], "ζ = 1/2": [31, 31, 35, 36, 39, 46, 60, 63, 98, 109, 123, 129, 141, 142, 144, 145, 146, 150, 155, 156, 166, 407, 420, 426]}, "(0, 0, ζ)": {"ζ = 0": [0, 0, 0, 40, 40, 50, 64, 67, 67, 125, 126, 134, 134, 139, 143, 148, 148, 151, 151, 160, 168, 404, 404, 429], "ζ = 1/4*": [12, 12, 22, 40, 40, 48, 64, 65, 65, 126, 127, 133, 135, 135, 145, 148, 148, 151, 151, 162, 167, 406, 406, 429], "ζ = 1/2*": [23, 23, 39, 39, 42, 44, 61, 61, 62, 120, 130, 132, 137, 137, 144, 148, 148, 151, 151, 164, 165, 408, 408, 429], "ζ = 3/4*": [30, 30, 38, 38, 38, 51, 58, 58, 69, 107, 132, 136, 140, 140, 142, 147, 147, 151, 151, 160, 168, 411, 411, 428], "ζ = 1": [33, 33, 36, 37, 37, 52, 57, 57, 79, 97, 134, 139, 140, 140, 140, 146, 146, 151, 151, 158, 169, 413, 413, 428]}}, "density_of_states": {"bin_width_cm-1": 25, "percent_of_modes": [1, 21, 13, 3, 11, 20, 19, 0, 0, 0, 0, 0, 0, 0, 0, 0, 12, 0]}, "mean_frequency_cm-1": 142, "mean_frequency_by_element_cm-1": {"Cd": 96, "Be": 402, "Te": 110}, "debye_temperature_of_the_mean_frequency_K": 272, "widest_gap_cm-1": 235, "branch_groups": [{"branches": 21, "range_cm-1": [0, 169], "kinetic_energy_percent": {"Te": 57, "Cd": 43}}, {"branches": 3, "range_cm-1": [404, 429], "kinetic_energy_percent": {"Be": 96}}], "zero_point_energy_meV_per_atom": 26.3, "vibrational_free_energy_meV_per_atom": {"50 K": 25, "100 K": 18, "200 K": -10, "298 K": -48, "600 K": -209, "1000 K": -482}, "vibrational_entropy_J_per_K_mol_atoms": {"50 K": 8.4, "100 K": 18.8, "200 K": 32.9, "298 K": 42.1, "600 K": 59.0, "1000 K": 71.6}, "isochoric_heat_capacity_J_per_K_mol_atoms": {"50 K": 11.5, "100 K": 18.1, "200 K": 22.2, "298 K": 23.6, "600 K": 24.6, "1000 K": 24.8}, "isochoric_specific_heat_at_298_K_J_per_g_K": 0.22, "mean_on_site_force_constant_N_per_m": {"Cd": 79, "Be": 88, "Te": 114}, "rms_displacement_along_one_axis_at_298_K_Å": {"Cd": 0.14, "Be": 0.124, "Te": 0.116}, "rms_displacement_along_one_axis_at_0_K_Å": {"Cd": 0.047, "Be": 0.074, "Te": 0.041}, "rms_displacement_by_axis_at_298_K_Å": {"Cd": {"c": 0.141, "perpendicular to c": 0.14}, "Be": {"c": 0.122, "perpendicular to c": 0.125}, "Te": {"c": 0.117, "perpendicular to c": 0.116}}}, "structure": {"cell": {"a": 6.305, "c": 12.496}, "sites": [["Cd", "2a", 0, 0, 0], ["Cd", "4d", 0, 0.5, 0.25], ["Be", "2b", 0, 0, 0.5], ["Te", "8i", 0.2248, 0.2248, 0.3857]], "relaxed_in": "r²SCAN+rVV10", "starting_structure": "a calculated one from the Alexandria database"}, "ground_state": {"method": "r²SCAN+rVV10", "program": "dft", "energy_above_hull_meV_per_atom": 15, "magnetic_order": "none"}, "notes_on_the_results": {"notes": ["The zone's boundary is listed only where a wave doubles the cell. The softest mode there has 55% of its kinetic energy on Cd and 45% on Te, and moves the atoms mostly perpendicular to c. Cd moves furthest."]}, "run_times": {"this_property": ["r²SCAN+rVV10 single point (8 atoms, 128 k-points): 17 s on 4 vCPUs (AMD EPYC).", "r²SCAN+rVV10 single point, 34 runs: from 11 s (8 atoms, 128 k-points) to 34 s (16 atoms, 64 k-points) on 16 vCPUs (AMD EPYC), summing to 13 min.", "r²SCAN DFPT permittivity and Born charges with their ground state (8 atoms, 75 k-points, 6×6×6 k-mesh for the density and further k-points of its own for the field's response): 26 s on 16 vCPUs (AMD EPYC).", "phonopy, phonon spectrum and thermal properties from given force constants (8 atoms): 2 s on 4 vCPUs (Intel Xeon).", "phonopy, phonon density of states from given force constants (8 atoms): 1 s on 4 vCPUs (Intel Xeon).", "phonopy, phonon dispersion from given force constants (8 atoms): 1 s on 4 vCPUs (Intel Xeon).", "Together these used 3.5 vCPU-hours."]}}